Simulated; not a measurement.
{"formula": "CoGaO3", "space_group": "R-3", "property": "Bader charges", "method": {"name": "r²SCAN+U (U = 2.3 eV on Co), with Bader's analysis of the density", "program": "our DFT code", "known_error": "In our tests on over 100 crystals, our DFT code's and VASP's mean charges of an element differed by 0.01 e in the median, and by about 0.3 e at most, in perchlorates, where our DFT code's match a calculation with all the electrons."}, "notes": ["A Bader charge is not an oxidation state: in a salt it's usually smaller, and in an alloy it also counts how the atoms share the space.", "Our own script averages the atoms' charges, and gives any maximum of the density on a bond between two like atoms of a non-metal or metalloid to those atoms.", "The remaining notes are on the crystal's structure and ground state.", "In a compound of low-spin Fe, Co or Ni without moments, the gap in r²SCAN+U can be too wide as well as too narrow."], "structure": {"cell": {"a": 4.884, "c": 13.201}, "sites": [["Co", "6c", 0, 0, 0.1569], ["Ga", "6c", 0, 0, 0.3605], ["O", "18f", 0.0096, 0.3073, 0.7518]], "relaxed_in": "r²SCAN+U (U = 2.3 eV on Co)", "starting_structure": "a calculated one from the Alexandria database"}, "values": {"mean_charges_e": {"Co": 1.53, "Ga": 1.99, "O": -1.17}, "mean_basin_volumes_Å3": {"Co": 7.2, "Ga": 7.1, "O": 10.4}}, "ground_state": {"method": "r²SCAN+U", "program": "our DFT code", "energy_above_hull_meV_per_atom": 48, "magnetic_order": "none"}, "run_times": {"this_property": ["Our DFT code, r²SCAN+U single point with Bader charges (10 atoms, 432 k-points): 40 s on 4 vCPUs (Intel Xeon)."]}}